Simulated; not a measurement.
{"material": "amorphous SiO₂/largely crystalline HfO₂ with an oxide layer of 75% Be and 25% Ge", "family": "dipole layers between amorphous silica and largely crystalline hafnia", "design": {"dopant": "Be", "codopant": "Ge", "share": 25}, "added_cations_1e14_per_cm2": {"Be": 5.44, "Ge": 1.81}, "method": "Learned potentials made this structure. NEP89 quenched the two films, and PET-MAD relaxed them, and then, with every mass set to 25 u, melted the middle of the stack at 5000 K, held it at 3200 K for 4.5 ps, cooled it to 1400 K in 9 ps and then to 100 K, and relaxed it. r²SCAN at 500 eV (PAW, Γ point, dipole correction) then relaxed it for up to 12 steps, towards 0.12 eV/Å. Atoms tagged 0 stayed where the potentials put them, and those tagged 2 moved as one body. The undoped stacks' and crystalline oxides' values were calculated beforehand in the DFT code, with the same PAW files. A threshold shift is the vacuum step of a blank, which is the same stack with a layer of HfO₂, less this stack's.", "check_against_measurements": "This method missed its check: for six elements, differences between mean shifts were 0.32 V off, where 0.25 was allowed and predicting no change gives 0.44. That supports a large change's direction, and not its size. The other quantities are unchecked. No measured shift was compared for Be. No measured shift was compared for Ge.", "limits": "There is no silicon channel, gate metal or fixed charge, and the layer was put at the interface by hand. The potentials have no explicit long-range electrostatics. PET-MAD's energies favour large dipoles more than r²SCAN's do, so it probably exaggerates differences between layers. The slab's free faces can set its gap. The melt's height is fixed by an assumed volume for each oxide, which the added thickness mostly repeats.", "note": "This is one small glass. Its step scatters from glass to glass by 0.6 to 1.2 V, depending on the layer, so only the mean of many is a prediction. A state's shares are as the DFT code divides it among the atoms, and another division would give other shares.", "zero_of_the_shifts": "The blank only adds HfO₂ to HfO₂, which should shift nothing, yet its vacuum step lies 0.26 ± 0.05 V from that of the stack with no layer, for an unknown cause. So the zero of these shifts is unsure by about that much, and those from the blank were mostly more negative than the measured ones.", "threshold_shift_of_all_cells_V": {"mean": 0.095, "standard_error": 0.079, "cells": 124, "mean_from_the_stack_with_no_layer": 0.355}, "r2SCAN": {"vacuum_step_hafnia_less_silica_eV": -0.664, "slab_gap_eV": 4.516, "highest_filled_state_shares": {"O": 0.95, "Si": 0.0, "Hf": 0.05, "Be": 0.0, "Ge": 0.0}, "lowest_empty_state_shares": {"O": 0.4, "Si": 0.01, "Hf": 0.59, "Be": 0.0, "Ge": 0.0}, "threshold_shift_V": -0.701, "largest_force_left_eV_per_angstrom": 0.042, "dopants": {"Be": {"effective_coordination_number": 2.79, "oxygen_bond_angstrom": 1.54, "share_of_its_oxygens_on_Si": 0.47, "share_of_its_oxygens_on_Hf": 0.4}, "Ge": {"effective_coordination_number": 3.96, "oxygen_bond_angstrom": 1.742, "share_of_its_oxygens_on_Si": 0.25, "share_of_its_oxygens_on_Hf": 0.38}}, "Si_O_Si_bridges": 40, "oxygens_on_one_Si": 17, "O_O_bonds": 0}, "structure_from_the_learned_potentials": {"cell_angstrom": [10.5, 10.5, 28.0], "elements": "O O O O O Si Si O Si Si Si Si O O O O O O Si O O O Si O Si Si O Si Si O O O O O O Si O O O O Si O O O O Si Si Si O O O Si Si Si O O O O O O O Si O O O Si O O Si Si O O Hf O O O Hf Hf O O O O Hf O O Hf O O Hf O Hf O O O Hf O O O O O Hf Hf O O O O O O O Hf O O O O O O O Hf Hf Hf Hf O O O O O Hf O O Hf Hf O O Hf Hf O O Hf Hf O Hf Hf O O O Be O O O Be Be O O Be Ge O Ge Be O O O Be", "tags": "000111011101001011000011101100111010001100010100101011000010011110001111122112112121112111222211122221122222211211121122211122222212112112111221111111111111111111", "positions_angstrom": [[0.65, 7.372, 8.703], [7.923, 1.244, 8.932], [8.606, 9.774, 5.919], [9.938, 7.726, 15.372], [3.468, 8.87, 9.42], [7.692, 6.896, 10.127], [7.054, 9.508, 6.362], [6.459, 7.579, 10.911], [8.334, 2.775, 9.25], [5.794, 8.227, 12.266], [3.577, 5.791, 7.294], [6.874, 7.958, 17.967], [9.646, 9.429, 8.227], [1.666, 3.479, 5.367], [8.985, 7.875, 10.219], [0.365, 2.667, 7.465], [1.049, 3.508, 12.846], [1.228, 4.187, 10.378], [6.63, 6.561, 7.097], [2.725, 1.775, 6.988], [2.504, 6.864, 6.695], [7.392, 6.573, 8.542], [3.031, 8.921, 16.219], [0.583, 1.45, 11.338], [7.911, 4.151, 11.632], [6.426, 0.661, 8.669], [5.392, 0.336, 9.892], [0.214, 3.192, 11.212], [10.016, 9.482, 6.658], [9.395, 3.806, 5.594], [9.795, 2.899, 9.857], [8.151, 5.61, 10.994], [5.91, 7.438, 16.811], [0.58, 0.2, 6.476], [4.593, 9.161, 11.768], [1.262, 1.297, 7.478], [8.175, 3.65, 7.907], [7.003, 2.709, 5.668], [7.308, 3.269, 10.417], [2.386, 6.708, 10.87], [0.353, 3.848, 6.318], [1.536, 0.612, 8.907], [5.041, 6.431, 7.386], [2.914, 0.356, 11.035], [3.737, 4.37, 6.548], [6.252, 3.158, 14.004], [5.783, 1.675, 5.977], [3.136, 2.977, 5.983], [9.375, 3.575, 12.193], [4.432, 2.27, 5.25], [4.054, 9.53, 17.315], [7.929, 3.869, 6.321], [2.509, 5.169, 10.478], [1.426, 0.328, 10.453], [6.676, 9.743, 7.934], [6.801, 7.912, 6.192], [5.627, 1.62, 7.612], [6.175, 0.134, 5.535], [6.828, 9.247, 13.009], [0.434, 5.36, 6.935], [0.163, 8.031, 6.242], [10.206, 8.531, 9.442], [0.565, 9.425, 10.537], [6.949, 4.111, 12.888], [5.234, 7.157, 13.305], [0.928, 6.899, 7.148], [2.892, 5.455, 8.725], [7.207, 5.324, 6.21], [4.146, 9.925, 10.441], [2.552, 4.052, 13.342], [3.236, 4.47, 11.88], [2.54, 5.163, 14.523], [1.699, 1.074, 14.782], [1.588, 0.157, 20.737], [10.332, 8.262, 22.747], [4.83, 2.209, 17.134], [10.392, 7.733, 17.375], [3.335, 1.574, 21.221], [10.487, 1.382, 19.023], [3.261, 0.979, 19.089], [6.836, 0.204, 22.692], [10.308, 2.392, 15.029], [10.333, 6.822, 21.224], [5.008, 4.092, 14.519], [1.686, 3.642, 16.902], [8.669, 5.015, 18.641], [5.083, 7.937, 20.933], [6.494, 9.27, 18.882], [1.501, 0.026, 18.57], [4.531, 5.275, 16.625], [5.084, 9.41, 22.322], [8.595, 5.408, 20.738], [3.334, 0.205, 22.693], [8.581, 7.934, 20.936], [6.931, 2.508, 17.261], [8.698, 3.482, 17.301], [8.888, 0.932, 17.022], [6.83, 8.263, 22.75], [5.084, 2.688, 20.93], [6.836, 5.453, 22.692], [5.084, 4.16, 22.321], [3.624, 3.545, 16.315], [1.653, 8.91, 17.153], [10.337, 5.454, 22.697], [3.334, 5.455, 22.695], [3.335, 8.264, 22.748], [8.595, 0.157, 20.738], [1.586, 5.407, 20.738], [10.336, 0.202, 22.695], [1.717, 5.167, 18.56], [1.388, 6.279, 16.888], [8.584, 2.686, 20.935], [3.322, 6.589, 19.116], [2.894, 2.66, 14.318], [3.492, 4.083, 18.548], [1.584, 7.935, 20.937], [9.937, 5.014, 14.485], [5.435, 6.353, 15.092], [3.333, 6.825, 21.222], [6.832, 6.824, 21.224], [1.584, 9.41, 22.323], [6.927, 1.378, 19.093], [0.008, 4.048, 18.818], [1.35, 1.028, 16.75], [5.089, 0.161, 20.737], [10.336, 3.013, 22.745], [8.585, 9.409, 22.323], [6.832, 3.014, 22.746], [1.587, 2.685, 20.933], [1.587, 4.159, 22.322], [8.462, 10.31, 18.665], [3.336, 3.013, 22.747], [10.296, 9.354, 18.756], [4.946, 5.45, 18.621], [6.833, 1.576, 21.222], [10.346, 6.574, 19.095], [8.556, 0.766, 11.99], [8.588, 4.159, 22.322], [5.087, 0.315, 18.388], [8.328, 8.558, 17.501], [10.474, 2.591, 17.302], [10.336, 1.572, 21.221], [5.085, 5.41, 20.736], [6.511, 0.39, 16.806], [7.344, 6.194, 14.813], [7.795, 0.32, 16.063], [0.174, 0.376, 13.659], [8.228, 0.392, 14.621], [2.813, 10.002, 15.014], [10.014, 0.638, 12.288], [9.586, 1.104, 14.548], [8.95, 6.097, 17.028], [7.128, 2.878, 15.313], [10.247, 3.677, 13.919], [7.288, 0.413, 13.11], [6.635, 4.196, 18.46], [9.03, 6.237, 15.226], [2.265, 6.309, 15.576], [6.05, 1.663, 13.274], [6.932, 6.69, 19.037], [3.353, 7.466, 15.567], [2.683, 7.688, 9.815]]}, "structure_after_r2SCAN": {"cell_angstrom": [10.5, 10.5, 28.0], "elements": "O O O O O Si Si O Si Si Si Si O O O O O O Si O O O Si O Si Si O Si Si O O O O O O Si O O O O Si O O O O Si Si Si O O O Si Si Si O O O O O O O Si O O O Si O O Si Si O O Hf O O O Hf Hf O O O O Hf O O Hf O O Hf O Hf O O O Hf O O O O O Hf Hf O O O O O O O Hf O O O O O O O Hf Hf Hf Hf O O O O O Hf O O Hf Hf O O Hf Hf O O Hf Hf O Hf Hf O O O Be O O O Be Be O O Be Ge O Ge Be O O O Be", "tags": "000111011101001011000011101100111010001100010100101011000010011110001111122112112121112111222211122221122222211211121122211122222212112112111221111111111111111111", "positions_angstrom": [[0.65, 7.372, 8.703], [7.923, 1.244, 8.932], [8.606, 9.774, 5.919], [10.107, 7.808, 15.063], [3.472, 8.962, 9.422], [7.725, 6.947, 10.093], [7.054, 9.508, 6.362], [6.463, 7.666, 10.778], [8.347, 2.766, 9.231], [5.811, 8.235, 12.163], [3.577, 5.791, 7.294], [7.087, 7.98, 17.709], [9.646, 9.429, 8.227], [1.666, 3.479, 5.367], [9.008, 7.924, 10.221], [0.365, 2.667, 7.465], [1.109, 3.53, 12.682], [1.163, 4.291, 10.282], [6.63, 6.561, 7.097], [2.725, 1.775, 6.988], [2.504, 6.864, 6.695], [7.392, 6.573, 8.542], [3.247, 8.994, 15.895], [0.604, 1.474, 11.276], [7.958, 4.202, 11.555], [6.426, 0.661, 8.669], [5.424, 0.38, 9.92], [0.239, 3.225, 11.125], [10.016, 9.482, 6.658], [9.395, 3.806, 5.594], [9.818, 2.874, 9.793], [8.194, 5.667, 10.952], [6.015, 7.287, 16.726], [0.58, 0.2, 6.476], [4.569, 9.169, 11.756], [1.262, 1.297, 7.478], [8.175, 3.65, 7.907], [7.003, 2.709, 5.668], [7.328, 3.311, 10.368], [2.387, 6.721, 10.866], [0.353, 3.848, 6.318], [1.536, 0.612, 8.907], [5.041, 6.431, 7.386], [2.94, 0.433, 11.046], [3.737, 4.37, 6.548], [6.39, 3.135, 13.856], [5.783, 1.675, 5.977], [3.136, 2.977, 5.983], [9.394, 3.569, 12.108], [4.432, 2.27, 5.25], [4.277, 9.572, 16.995], [7.929, 3.869, 6.321], [2.5, 5.201, 10.377], [1.456, 0.343, 10.447], [6.676, 9.743, 7.934], [6.801, 7.912, 6.192], [5.627, 1.62, 7.612], [6.175, 0.134, 5.535], [6.821, 9.24, 12.941], [0.434, 5.36, 6.935], [0.163, 8.031, 6.242], [10.24, 8.542, 9.437], [0.632, 9.417, 10.532], [6.959, 4.191, 12.773], [5.277, 7.051, 13.07], [0.928, 6.899, 7.148], [2.892, 5.455, 8.725], [7.207, 5.324, 6.21], [4.164, 9.997, 10.457], [2.625, 4.068, 13.128], [3.301, 4.413, 11.646], [2.688, 5.235, 14.223], [1.854, 1.102, 14.485], [1.819, 0.202, 20.425], [10.564, 8.307, 22.435], [5.058, 2.228, 16.914], [10.612, 7.776, 17.047], [3.567, 1.618, 20.909], [10.706, 1.399, 18.72], [3.465, 1.017, 18.773], [7.068, 0.248, 22.38], [10.435, 2.445, 14.816], [10.565, 6.867, 20.912], [5.196, 4.063, 14.48], [1.859, 3.712, 16.639], [8.891, 5.078, 18.347], [5.315, 7.981, 20.622], [6.709, 9.293, 18.61], [1.722, 0.056, 18.263], [4.456, 5.395, 16.356], [5.316, 9.455, 22.01], [8.827, 5.453, 20.426], [3.566, 0.249, 22.382], [8.813, 7.979, 20.624], [7.134, 2.554, 17.008], [8.901, 3.503, 17.08], [9.114, 0.921, 16.703], [7.062, 8.307, 22.438], [5.316, 2.733, 20.618], [7.067, 5.498, 22.381], [5.316, 4.204, 22.009], [3.798, 3.544, 16.161], [1.861, 8.979, 16.808], [10.569, 5.498, 22.385], [3.566, 5.5, 22.383], [3.567, 8.309, 22.436], [8.827, 0.201, 20.426], [1.818, 5.452, 20.426], [10.568, 0.247, 22.383], [1.929, 5.229, 18.268], [1.598, 6.351, 16.59], [8.816, 2.73, 20.623], [3.517, 6.678, 18.815], [3.035, 2.703, 14.06], [3.724, 4.158, 18.277], [1.815, 7.98, 20.625], [10.01, 5.091, 14.196], [5.537, 6.305, 14.858], [3.564, 6.869, 20.911], [7.064, 6.868, 20.912], [1.816, 9.454, 22.011], [7.175, 1.418, 18.79], [0.225, 4.099, 18.546], [1.578, 1.093, 16.453], [5.321, 0.206, 20.425], [10.568, 3.057, 22.433], [8.816, 9.453, 22.011], [7.064, 3.059, 22.434], [1.819, 2.73, 20.621], [1.818, 4.203, 22.01], [8.692, 10.327, 18.371], [3.568, 3.058, 22.435], [10.509, 9.38, 18.429], [5.168, 5.621, 18.271], [7.065, 1.62, 20.91], [10.565, 6.621, 18.776], [8.597, 0.671, 11.772], [8.82, 4.204, 22.01], [5.296, 0.341, 18.11], [8.497, 8.598, 17.16], [10.68, 2.64, 17.046], [10.568, 1.617, 20.909], [5.317, 5.454, 20.424], [6.691, 0.4, 16.54], [7.46, 6.361, 14.577], [7.966, 0.288, 15.824], [0.25, 0.355, 13.524], [8.352, 0.382, 14.385], [3.03, 10.078, 14.689], [10.034, 0.61, 12.18], [9.711, 1.106, 14.465], [9.159, 6.144, 16.725], [7.4, 2.856, 15.052], [10.306, 3.708, 13.758], [7.355, 0.39, 12.936], [6.791, 4.305, 18.054], [9.159, 6.345, 14.935], [2.515, 6.345, 15.317], [6.14, 1.673, 13.097], [7.227, 6.732, 18.783], [3.571, 7.543, 15.249], [2.767, 7.811, 9.991]]}, "run_times": ["melt and quench of 2 cells with the learned potential PET-MAD, 64 runs (162 atoms): 2,275 to 5,627 s each on 4 vCPUs (AMD EPYC, Intel Xeon).", "r²SCAN relaxation, 128 runs (162 atoms): 109 to 960 s each on 16 vCPUs (AMD EPYC, Intel Xeon).", "HSE06 single point, 4 runs (162 atoms): 334 to 816 s each on 16 vCPUs (AMD EPYC, Intel Xeon)."]}